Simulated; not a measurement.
{"series": "CH3C(CH2)N* + O* → CH3C(CH)N* + OH*, on the clean faces of conductors", "what_changes": "the face", "about": "These values are gathered from the members' own records, and the series may have further members that aren't given here. A pair of members is compared in the methods that have both. The methods disagree on it if two put it in opposite orders, each by more than any stated margin, and it's otherwise too close to tell if one is within that margin. Signs are counted likewise. A percentage is null where the mean size is within the margin. Agreement between methods doesn't show that they're right.", "quantities": [{"quantity": "the reaction's energy, in eV", "methods_and_checks": ["Plane-wave PAW DFT. rev-vdW-DF2 made the structures and vibrations, from starts that learned potentials proposed, and r²SCAN+rVV10, optB88-vdW and RPBE are single points on those structures. optB88-vdW is close kin to rev-vdW-DF2, so their agreement shows little, and RPBE has no dispersion, so it binds large fragments too weakly. A star marks what is adsorbed. Each fragment is alone in its cell on a clean face, where a film that grows is crowded and rough. Energies are electronic, with no zero-point energy unless they say so. Against 9 binding energies of H, O and small molecules on Ru, Rh and Ir, derived from measurements, the mean absolute error was 0.33 eV (29% of the mean size) in rev-vdW-DF2, 0.49 (43%) in r²SCAN+rVV10, 0.33 (29%) in optB88-vdW and 0.29 (25%) in RPBE. In rev-vdW-DF2, all of them were too strong. RPBE's error is mostly that of NH₃ and two alkanes, which it binds too weakly or not at all. In rev-vdW-DF2, 7 differences between them of over 0.2 eV (0.61 on average) were 25% off, and 100% had the right sign. So rev-vdW-DF2 missed our pass mark (0.2 eV and 25%, with differences under 50% off and 85% right in sign). Trends between faces are barely tested. No measured case had a halogen, a precursor or a large ligand, or was on Mo or a compound."], "members": [{"member": "Co(0001)", "rev-vdW-DF2": 0.3, "r²SCAN+rVV10": 0.27, "optB88-vdW": 0.31, "RPBE": 0.32}, {"member": "Mo(110)", "rev-vdW-DF2": 0.71, "r²SCAN+rVV10": 0.7, "optB88-vdW": 0.71, "RPBE": 0.72}, {"member": "Mo(111)", "rev-vdW-DF2": -0.01, "r²SCAN+rVV10": -0.06, "optB88-vdW": -0.03, "RPBE": -0.22}, {"member": "Mo(321)", "rev-vdW-DF2": 0.23, "r²SCAN+rVV10": 0.23, "optB88-vdW": 0.17, "RPBE": -0.02}, {"member": "Ni(111)", "rev-vdW-DF2": 0.19, "r²SCAN+rVV10": -0.04, "optB88-vdW": 0.26, "RPBE": 0.27}, {"member": "W(110)", "rev-vdW-DF2": 0.75, "r²SCAN+rVV10": 0.77, "optB88-vdW": 0.73, "RPBE": 0.75}], "agreement": {"margin": 0.05, "all methods but RPBE": {"on_each_member's_sign": {"agree": 4, "disagree": 0, "too_close_to_tell": 2}, "on_each_pair's_order": {"agree": 10, "disagree": 1, "too_close_to_tell": 4}}, "all methods": {"on_each_member's_sign": {"agree": 3, "disagree": 0, "too_close_to_tell": 3}, "on_each_pair's_order": {"agree": 10, "disagree": 1, "too_close_to_tell": 4}}, "r²SCAN+rVV10 against rev-vdW-DF2": {"on_each_member's_sign": {"agree": 4, "disagree": 0, "too_close_to_tell": 2}, "on_each_pair's_order": {"agree": 11, "disagree": 0, "too_close_to_tell": 4}, "mean_difference": -0.05, "mean_absolute_difference_as_percent_of_the_mean_size": 15.5, "mean_absolute_difference_in_changes_between_members_as_percent_of_their_mean_size": 26.2}, "optB88-vdW against rev-vdW-DF2": {"on_each_member's_sign": {"agree": 5, "disagree": 0, "too_close_to_tell": 1}, "on_each_pair's_order": {"agree": 12, "disagree": 0, "too_close_to_tell": 3}, "mean_difference": -0.00333, "mean_absolute_difference_as_percent_of_the_mean_size": 8.2, "mean_absolute_difference_in_changes_between_members_as_percent_of_their_mean_size": 14.0}, "RPBE against rev-vdW-DF2": {"on_each_member's_sign": {"agree": 4, "disagree": 0, "too_close_to_tell": 2}, "on_each_pair's_order": {"agree": 12, "disagree": 0, "too_close_to_tell": 3}, "mean_difference": -0.0583, "mean_absolute_difference_as_percent_of_the_mean_size": 26.0, "mean_absolute_difference_in_changes_between_members_as_percent_of_their_mean_size": 43.3}}}, {"quantity": "the barrier, as the rise from the reactants to the highest of them, the top and the products, in eV", "methods_and_checks": ["Plane-wave PAW DFT. rev-vdW-DF2 made the structures and vibrations, from starts that learned potentials proposed, and r²SCAN+rVV10, optB88-vdW and RPBE are single points on those structures. optB88-vdW is close kin to rev-vdW-DF2, so their agreement shows little, and RPBE has no dispersion, so it binds large fragments too weakly. A star marks what is adsorbed. Each fragment is alone in its cell on a clean face, where a film that grows is crowded and rough. Energies are electronic, with no zero-point energy unless they say so. Against 15 barriers of small molecules on Ru, Rh, Ir and NiAl, derived from measurements (three are those of functionals that match molecular beams, one of them RPBE), the mean absolute error was 0.41 eV (46% of the mean size) in rev-vdW-DF2, 0.50 (55%) in r²SCAN+rVV10, 0.35 (39%) in optB88-vdW and 0.16 (18%) in RPBE. On average rev-vdW-DF2 put the 7 from the gas 0.56 eV (77%) too low, the 5 splittings on the surface 0.29 eV (31%) too low and the 3 recombinations 0.28 eV (22%) too high. In rev-vdW-DF2, 29 differences between them of over 0.2 eV (0.87 on average) were 58% off, and 86% had the right sign. So rev-vdW-DF2 missed our pass mark (0.2 eV and 25%, with differences under 50% off and 85% right in sign). RPBE met it. Trends between faces are barely tested. No measured case had a halogen, a precursor or a large ligand, or was on Mo or a silicide."], "members": [{"member": "Co(0001)", "rev-vdW-DF2": 1.13, "r²SCAN+rVV10": 1.07, "optB88-vdW": 1.19, "RPBE": 1.15}, {"member": "Mo(110)", "rev-vdW-DF2": 1.26, "r²SCAN+rVV10": 1.3, "optB88-vdW": 1.31, "RPBE": 1.32}, {"member": "Mo(111)", "rev-vdW-DF2": 0.87, "r²SCAN+rVV10": 0.91, "optB88-vdW": 0.88, "RPBE": 0.8}, {"member": "Mo(321)", "rev-vdW-DF2": 1.18, "r²SCAN+rVV10": 1.26, "optB88-vdW": 1.17, "RPBE": 1.0}, {"member": "Ni(111)", "rev-vdW-DF2": 1.24, "r²SCAN+rVV10": 1.01, "optB88-vdW": 1.35, "RPBE": 1.33}, {"member": "W(110)", "rev-vdW-DF2": 1.25, "r²SCAN+rVV10": 1.33, "optB88-vdW": 1.29, "RPBE": 1.31}], "agreement": {"margin": 0.05, "all methods but RPBE": {"on_each_member's_sign": {"agree": 6, "disagree": 0}, "on_each_pair's_order": {"agree": 8, "disagree": 3, "too_close_to_tell": 4}}, "all methods": {"on_each_member's_sign": {"agree": 6, "disagree": 0}, "on_each_pair's_order": {"agree": 8, "disagree": 4, "too_close_to_tell": 3}}, "r²SCAN+rVV10 against rev-vdW-DF2": {"on_each_member's_sign": {"agree": 6, "disagree": 0}, "on_each_pair's_order": {"agree": 8, "disagree": 2, "too_close_to_tell": 5}, "mean_difference": -0.00833, "mean_absolute_difference_as_percent_of_the_mean_size": 7.6, "mean_absolute_difference_in_changes_between_members_as_percent_of_their_mean_size": 83.1}, "optB88-vdW against rev-vdW-DF2": {"on_each_member's_sign": {"agree": 6, "disagree": 0}, "on_each_pair's_order": {"agree": 11, "disagree": 0, "too_close_to_tell": 4}, "mean_difference": 0.0433, "mean_absolute_difference_as_percent_of_the_mean_size": 4.0, "mean_absolute_difference_in_changes_between_members_as_percent_of_their_mean_size": 32.1}, "RPBE against rev-vdW-DF2": {"on_each_member's_sign": {"agree": 6, "disagree": 0}, "on_each_pair's_order": {"agree": 11, "disagree": 0, "too_close_to_tell": 4}, "mean_difference": -0.00333, "mean_absolute_difference_as_percent_of_the_mean_size": 6.9, "mean_absolute_difference_in_changes_between_members_as_percent_of_their_mean_size": 75.1}}}]}